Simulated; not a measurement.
{"formula": "FeSb2S4", "space_group": "Pnma", "property": "band gap and magnetic moments under pressure", "method": {"name": "r²SCAN, from cells of slightly less and more volume with the shape and atoms relaxed, at 0 K", "program": "dft", "known_error": "In our tests of r²SCAN on nine mostly stiff crystals without moments, the gap's dE/d ln V was on average 1.0 eV from the measured one and its dE/dP 7 meV per GPa, though a soft crystal's error per GPa can be many times that, and those tests say nothing of a magnet's slopes."}, "notes": ["The slopes leave out spin–orbit coupling, which can change them.", "The remaining notes are on the crystal's structure and ground state.", "r²SCAN can choose the wrong magnetic order, or give one to a crystal that really has none."], "caution": "Some of these results are doubtful; see the notes after them.", "structure": {"cell": {"a": 11.589, "b": 3.753, "c": 14.387}, "sites": [["Fe", "4c", 0.1818, 0.25, 0.1656], ["Sb", "4c", 0.0386, 0.25, 0.6183], ["Sb", "4c", 0.3576, 0.25, 0.4392], ["S", "4c", 0.0737, 0.25, 0.3077], ["S", "4c", 0.201, 0.25, 0.7257], ["S", "4c", 0.2711, 0.25, 0.0081], ["S", "4c", 0.4506, 0.25, 0.5951]], "relaxed_in": "r²SCAN", "starting_structure": "a measured one from the Crystallography Open Database"}, "values": {"gap_slope_with_pressure_meV_per_GPa": 4.8, "gap_slope_with_log_volume_eV": -0.14, "least_direct_gap_slope_with_log_volume_eV": -0.29, "log_moment_slope_with_log_volume": 0.08, "hydrostatic_bulk_modulus_GPa": 29.5}, "measured": ["Measured: bulk modulus 37.2 GPa (single crystal, 295 K, single-crystal X-ray diffraction to 8 GPa)."], "ground_state": {"method": "r²SCAN", "program": "dft", "energy_above_hull_meV_per_atom": 37, "band_gap_eV": 0.63, "band_gap_with_spin_orbit_eV": 0.62, "magnetic_order": "antiferromagnetic"}, "notes_on_the_results": {"notes": ["With 2% less and more volume (steps of 0.02 in ln V), and the shape and atoms relaxed, in the same magnetic order, the pressure changes by +0.65 and −0.53 GPa, which is a bulk modulus of 29.5 GPa. Each 1% of volume changes a by 0.36%, b by 0.06% and c by 0.58%.", "The r²SCAN gap changes by +2 meV when squeezed and by −3 meV when stretched, so dE/d ln V is −0.14 eV and dE/dP is 4.8 meV per GPa.", "The least direct gap changes by +6 meV when squeezed and by −6 meV when stretched, so its dE/d ln V is −0.29 eV and its dE/dP is 10.0 meV per GPa.", "The integral of the spin density's size, which is 0.55 μB per atom, changes by −0.18% when squeezed and by +0.15% when stretched, so d ln m/d ln V is 0.08.", "A slope of under 1 eV in the volume is within the method's error, so even its sign is unsure.", "The remaining notes are on the crystal's structure and ground state.", "Without a U, the gap in r²SCAN of a compound with moments on an open d shell can be several times too narrow."]}, "run_times": {"this_property": ["r²SCAN relaxation in a fixed cell, 9 runs (56 atoms, 36 k-points, spin-polarised): from 58 s (1 step) to 4.2 min (6 steps) on 16 vCPUs (AMD EPYC), summing to 25 min.", "r²SCAN single point with band energies, 3 runs (56 atoms, 36 k-points, bands at 22 k-points, spin-polarised): 78 s to 2.8 min each on 16 vCPUs (AMD EPYC), summing to 5.7 min.", "Together these used 8.1 vCPU-hours."]}}